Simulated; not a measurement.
{"conductor": "TiSi2 (C54)", "space_group": "Fddd (70)", "shape": "a free-standing (001) film", "atoms_in_the_bare_cut's_repeat": "Ti4Si8", "nominal_thickness_nm_at_r²SCAN's_lattice": 0.85, "series": ["The (001) films of TiSi2 (C54)"], "about": "The ballistic conductance counts the channels that are open along the current, with the atoms at rest. It's the most that this perfect periodic structure could pass, with ideal contacts, and isn't a resistivity: a real line conducts far less once it's longer than a mean free path, and roughness can scatter its surface's states most.", "method": "Plane-wave PAW DFT in VASP, in r²SCAN, PBEsol and RPBE, at 450 eV, with the datasets Si and Ti_pv, about 15 Å of vacuum and no dipole correction. The structure is r²SCAN's, and in PBEsol and RPBE it's scaled evenly to that method's own bulk volume, without being relaxed again. The self-consistent run, which gives the work function, has a Gaussian smearing of 0.06 eV, and k-points that span 60 Å or more. In its fixed potential we took the bands and their slopes at 2088 k-points in r²SCAN, on a mesh that is 3 times as fine near the Fermi level. Our own script then continued each level linearly across its cell of that mesh, found the chemical potential at 300 K, and averaged the number of open channels over the electrons' energies. The bulk's values are calculated likewise, along the same direction. The nominal thickness is that of a layer that holds the conductor's atoms at the bulk's mean volume for an atom. The excess energy is at 0 K, over as much of the bulk crystal as its atoms make. 1 fΩ m² is 10⁻¹⁵ Ω m², and one quantum is 77.5 µS.", "structure_found_by": "It's a flat cut through the crystal. It keeps r²SCAN's bulk lattice along its plane, in the shortest repeat. PBEsol relaxed all its atoms, both as cut and from a shaken start with no symmetry. The shaken one ended no lower, to within 5 meV, so r²SCAN then relaxed the other. Longer repeats and other packings weren't searched, so it needn't be the lowest form, and a real film might reconstruct or break up. r²SCAN's relaxation has 0.1 eV of smearing, and k-points that span 40 Å or more. With those it also tried a start with parallel moments and one with mixed signs. No moment of 0.1 μB stayed that lowers the cell by 3 meV, so the final runs start with no spin.", "tests": "Our sums gave free electrons' exact conductance within 1% in one, two and three dimensions, but they can miscount at a node or a small gap, usually upwards, unless the mesh there is very fine. Several metals' bulk conductances are within about 1% of those that a second code, our DFT code, gave by another method, and CoSi's and CuAl2's within 3%. A finer mesh moved most tested bulks' by at most about 1%. In seven films, of Cu, Ru, Mo, NiAl, MoP, CoSi and NbAs, a cutoff of 600 eV, 5 Å more vacuum, denser k-points or a finer mesh for the bands moved r²SCAN's conductance by at most 1.1%, its excess energy by 0.4% and its work function by 0.03 eV (0.7%). ", "lab_check": "The conductance hasn't been checked against measurements. The work functions missed our check, on 24 clean faces of ten elements, in films of 1.5 nm or more, against Derry, Kern and Worth's recommended values (as arXiv:1902.07811 quotes them). On average r²SCAN's were 0.28 eV (5.9%) off, PBEsol's 0.20 eV (4.2%) and RPBE's 0.41 eV (8.7%), mostly too low, where our mark was 5%. Their changes between faces were 38 to 43% off, against a mark of 35%, though about 89% had the right sign.", "results": {"r²SCAN": {"ballistic_conductance_along": {"[1-10]": {"in_quanta_of_2e2_over_h_per_nm_of_width": 6.74, "per_area_of_the_cross_section_per_fOhm_m2": 0.613, "the_bulk's_per_fOhm_m2": 0.622, "over_the_bulk's": 0.985, "quanta_with_the_chemical_potential_shifted_by_eV": {"-0.2": 6.09, "-0.1": 6.6, "+0.1": 7.62, "+0.2": 7.87}, "conductivity_over_the_bulk's_if_all_states_had_one_lifetime": 0.585}, "[100]": {"in_quanta_of_2e2_over_h_per_nm_of_width": 6.6, "per_area_of_the_cross_section_per_fOhm_m2": 0.6, "the_bulk's_per_fOhm_m2": 0.669, "over_the_bulk's": 0.896, "quanta_with_the_chemical_potential_shifted_by_eV": {"-0.2": 5.66, "-0.1": 6.17, "+0.1": 8.68, "+0.2": 9.3}, "conductivity_over_the_bulk's_if_all_states_had_one_lifetime": 0.557}}, "density_of_states_at_the_chemical_potential_per_eV_and_atom_of_the_conductor": 0.598, "the_bulk's_density_of_states": 0.356, "work_function_eV": 3.63, "excess_energy_eV_per_atom": 0.416, "excess_energy_per_nominal_surface_J_m2": 2.03}, "PBEsol": {"lengths_scaled_by": 0.9958, "ballistic_conductance_along": {"[1-10]": {"in_quanta_of_2e2_over_h_per_nm_of_width": 6.61, "per_area_of_the_cross_section_per_fOhm_m2": 0.603, "the_bulk's_per_fOhm_m2": 0.624, "over_the_bulk's": 0.966, "quanta_with_the_chemical_potential_shifted_by_eV": {"-0.2": 6.13, "-0.1": 6.52, "+0.1": 7.53, "+0.2": 7.59}, "conductivity_over_the_bulk's_if_all_states_had_one_lifetime": 0.567}, "[100]": {"in_quanta_of_2e2_over_h_per_nm_of_width": 6.58, "per_area_of_the_cross_section_per_fOhm_m2": 0.601, "the_bulk's_per_fOhm_m2": 0.672, "over_the_bulk's": 0.893, "quanta_with_the_chemical_potential_shifted_by_eV": {"-0.2": 5.7, "-0.1": 6.12, "+0.1": 8.7, "+0.2": 9.04}, "conductivity_over_the_bulk's_if_all_states_had_one_lifetime": 0.545}}, "density_of_states_at_the_chemical_potential_per_eV_and_atom_of_the_conductor": 0.642, "the_bulk's_density_of_states": 0.38, "work_function_eV": 3.72, "excess_energy_eV_per_atom": 0.44, "excess_energy_per_nominal_surface_J_m2": 2.16}, "RPBE": {"lengths_scaled_by": 1.0101, "ballistic_conductance_along": {"[1-10]": {"in_quanta_of_2e2_over_h_per_nm_of_width": 7.27, "per_area_of_the_cross_section_per_fOhm_m2": 0.655, "the_bulk's_per_fOhm_m2": 0.613, "over_the_bulk's": 1.07, "quanta_with_the_chemical_potential_shifted_by_eV": {"-0.2": 6.17, "-0.1": 6.78, "+0.1": 7.65, "+0.2": 8.18}, "conductivity_over_the_bulk's_if_all_states_had_one_lifetime": 0.621}, "[100]": {"in_quanta_of_2e2_over_h_per_nm_of_width": 7.29, "per_area_of_the_cross_section_per_fOhm_m2": 0.656, "the_bulk's_per_fOhm_m2": 0.661, "over_the_bulk's": 0.993, "quanta_with_the_chemical_potential_shifted_by_eV": {"-0.2": 5.67, "-0.1": 6.35, "+0.1": 8.87, "+0.2": 9.77}, "conductivity_over_the_bulk's_if_all_states_had_one_lifetime": 0.597}}, "density_of_states_at_the_chemical_potential_per_eV_and_atom_of_the_conductor": 0.77, "the_bulk's_density_of_states": 0.397, "work_function_eV": 3.54, "excess_energy_eV_per_atom": 0.369, "excess_energy_per_nominal_surface_J_m2": 1.77}}, "agreement_on_the_conductance_per_area": {"[1-10]": {"range_across_methods_as_percent_of_their_mean": 8, "it_is": "above the bulk's in some methods, and below it in others"}, "[100]": {"range_across_methods_as_percent_of_their_mean": 9, "it_is": "within 3% of the bulk's in at least one method"}}, "structure_in_r²SCAN": {"repeat_A": [[4.7607, 0.0, 0.0], [-2.3597, 4.1347, 0.0]], "currents'_directions": {"[1-10]": [1.0, 0.0, 0.0], "[100]": [0.502, 0.865, 0.0]}, "atoms_A": [["Si", 6.055, -3.409, 7.501], ["Si", 3.425, -4.86, 7.501], ["Ti", 5.92, -6.202, 7.517], ["Si", 2.321, -2.75, 9.641], ["Si", 7.159, -5.52, 9.641], ["Ti", 4.74, -4.135, 9.576], ["Si", 4.779, -5.52, 11.759], ["Si", 4.702, -2.75, 11.759], ["Ti", 2.36, -4.135, 11.824], ["Si", 5.806, -4.86, 13.899], ["Si", 3.675, -3.409, 13.899], ["Ti", 3.54, -6.202, 13.883]]}, "run_times": ["r²SCAN relaxation of a bulk crystal, in VASP, 2 runs (6 atoms): 101 to 345 s each on 16 vCPUs (AMD EPYC).", "r²SCAN bands of a bulk crystal, in VASP (6 atoms): 865 s on 32 vCPUs (AMD EPYC).", "PBEsol relaxation of a bulk crystal, in VASP, 2 runs (6 atoms): 52 to 232 s each on 16 vCPUs (AMD EPYC).", "PBEsol bands of a bulk crystal, in VASP (6 atoms): 338 s on 32 vCPUs (Intel Xeon).", "RPBE relaxation of a bulk crystal, in VASP, 2 runs (6 atoms): 48 to 154 s each on 16 vCPUs (AMD EPYC).", "RPBE bands of a bulk crystal, in VASP (6 atoms): 447 s on 32 vCPUs (AMD EPYC).", "PBEsol relaxation of a film, in VASP, 2 runs (12 atoms): 340 to 527 s each on 16 vCPUs (AMD EPYC, Intel Xeon).", "r²SCAN relaxation of a film, in VASP (12 atoms): 854 s on 16 vCPUs (AMD EPYC).", "r²SCAN single point of a film, in VASP, 2 runs (12 atoms): 1,053 to 3,223 s each on 16 vCPUs (AMD EPYC, Intel Xeon).", "r²SCAN bands of a film, in VASP (12 atoms): 10,523 s on 16 vCPUs (AMD EPYC).", "r²SCAN single point of a bulk crystal, in VASP (6 atoms): 268 s on 16 vCPUs (Intel Xeon).", "PBEsol bands of a film, in VASP (12 atoms): 4,896 s on 16 vCPUs (AMD EPYC).", "PBEsol single point of a bulk crystal, in VASP (6 atoms): 182 s on 16 vCPUs (AMD EPYC).", "RPBE bands of a film, in VASP (12 atoms): 6,230 s on 16 vCPUs (Intel Xeon).", "RPBE single point of a bulk crystal, in VASP (6 atoms): 209 s on 16 vCPUs (AMD EPYC)."]}